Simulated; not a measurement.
{"formula": "MgAl2O4", "space_group": "Fd-3m", "property": "sound speeds, the Debye temperature, and rough estimates of the thermal conductivity", "method": {"name": "Christoffel's equation for sound, starting from the crystal as relaxed in r²SCAN", "program": "dft", "run_in": "r²SCAN", "by_quantity": ["Debye temperature, longitudinal speed of sound, transverse speed of sound: r²SCAN, from the elastic constants"], "in_general": "The elastic constants, from strained cells in the ground state's own method, give the speeds and the Debye temperature. Cahill's model gives the conductivity of a glass, and Slack's formula a rough one for the crystal, with no scattering calculated and the anharmonicity guessed from Poisson's ratio. In our test on 51 measured crystals, with r²SCAN's elastic constants, Slack's was typically off by a factor of 2.6, either way. The ground state's own program gives the stresses. Our own scripts fit the elastic constants to them, and apply the published formulas."}, "values": {"longitudinal_sound_speed_of_a_polycrystal_in_km/s": 9.79, "shear_sound_speed_of_a_polycrystal_in_km/s": 5.47, "Debye_mean_of_the_sound_speeds_in_km/s": 5.99, "highest_sound_speed_in_any_direction_in_km/s": 10.66, "lowest_sound_speed_in_any_direction_in_km/s": 4.16, "acoustic_impedance_of_a_polycrystal_in_MRayl": 35.0, "Debye_temperature_from_the_elastic_constants_in_K": 844, "least_lattice_thermal_conductivity_at_300_K_by_Cahill's_model_in_W/(m_K)": 1.66, "lattice_thermal_conductivity_at_300_K_by_Slack's_formula_in_W/(m_K)": 17.8}, "structure": {"origin_choice": 2, "cell": {"a": 8.084}, "sites": [["Mg", "8a", 0.125, 0.125, 0.125], ["Al", "16d", 0.5, 0.5, 0.5], ["O", "32e", 0.2636, 0.2636, 0.2636]], "relaxed_in": "r²SCAN", "starting_structure": "a measured one from the Crystallography Open Database"}, "notes_on_the_results": {"notes": ["Sound, from the elastic constants by the DFT code's r²SCAN: in a polycrystal 9.79 km/s lengthwise and 5.47 in shear, from a bulk modulus of 201 GPa, a shear modulus of 107 GPa and a density of 3.58 g/cm³. Its acoustic impedance is 35.0 MRayl.", "The three waves' speeds in km/s are 8.89, 6.57 and 6.57 along a. Over all directions they range from 4.16 to 10.66.", "Debye temperature: 844 K, from a mean speed of 5.99 km/s, which is over the single crystal's directions and weights the slowest waves most.", "Cahill's model gives 1.66 W/(m K) at 300 K for the conductivity that its lattice would have as a glass, which is roughly the least that it could have.", "Slack's formula gives 18 W/(m K) at 300 K, for 14 atoms in the primitive cell and a Grüneisen parameter of 1.62, which is only guessed from Poisson's ratio, 0.27. No scattering of phonons was calculated."]}, "run_times": {"this_calculation": ["r²SCAN relaxation in a fixed cell for the elastic constants, 3 runs (14 atoms, 5×5×5 k-mesh): from 3 s (1 step) to 23 s (5 steps) on 4 vCPUs (Intel Xeon), summing to 45 s."]}}